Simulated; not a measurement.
{"formula": "Sr2Au3Ga4Si", "space_group": "P-4m2", "property": "relaxed structure and formation energy", "method": {"name": "r²SCAN", "program": "our DFT code", "known_error": "On alloys and other crystals with few anions or none in our tests, it missed measured formation enthalpies by 0.05 eV per atom and volumes by 1.5% on average. Its competing phases and elements may have used any of our builds. Put on one zero, their energies agreed within 0.13 meV per atom in nine of ten, but about one magnetic run in fifty ended in another state."}, "notes": ["A learned potential took the relaxation's first steps, and DFT finished it. No distortion of lower symmetry was looked for, except any that an order of spins or orbitals brings, so the crystal may be unstable against one.", "The values with spin–orbit coupling rest on a further run, with no atom moved. All the others leave it out. In our tests on six compounds, our DFT code and VASP differed by 0.01 eV per atom on average in the coupling's effect on the formation energy.", "The hull is built from a list of measured and predicted phases of these elements, in the same method. Most of those were relaxed by a learned potential and then loosely by DFT, which in a few left the potential's cell as it was.", "In our tests the cohesive energies of 22 transition metals missed by 0.4 eV per atom on average, and a compound carries its elements' errors in proportion.", "The states at the Fermi level are averaged over about 0.1 eV.", "A label such as Au1 counts that element's sites, in the structure's order.", "The formation energy is relative to fcc Sr (ferromagnetic in r²SCAN, unlike the real metal; the moments lower that metal by about 8 meV per Sr atom), fcc Au, α-Ga and diamond Si.", "Our list of phases has no other structure of this formula, so none was compared."], "structure": {"cell": {"a": 4.406, "c": 10.812}, "sites": [["Sr", "2g", 0, 0.5, 0.2482], ["Au", "1a", 0, 0, 0], ["Au", "2g", 0, 0.5, 0.6311], ["Ga", "1c", 0.5, 0.5, 0.5], ["Ga", "1d", 0, 0, 0.5], ["Ga", "2g", 0, 0.5, 0.8683], ["Si", "1b", 0.5, 0.5, 0]], "relaxed_in": "r²SCAN", "before_relaxation": {"source": "a calculated one from the Alexandria database", "space_group": "P-4m2", "cell": {"a": 4.428, "c": 11.091}, "sites": [["Sr", "2g", 0, 0.5, 0.2457], ["Au", "1a", 0, 0, 0], ["Au", "2g", 0, 0.5, 0.6343], ["Ga", "1c", 0.5, 0.5, 0.5], ["Ga", "1d", 0, 0, 0.5], ["Ga", "2g", 0, 0.5, 0.8683], ["Si", "1b", 0.5, 0.5, 0]]}}, "values": {"formation_energy_eV_per_atom": -0.556, "energy_above_hull_meV_per_atom": 38, "cohesive_energy_eV_per_atom": 3.54, "band_gap_eV": 0.0, "states_at_fermi_level_per_eV_per_atom": 0.4, "unenhanced_sommerfeld_coefficient_mJ_per_K2_per_mol_of_atoms": 0.94, "density_g_per_cm3": 8.49, "volume_Å3_per_atom": 20.99, "magnetic_order": "none", "formation_energy_with_spin_orbit_eV_per_atom": -0.573, "band_gap_with_spin_orbit_eV": 0.0, "states_at_fermi_level_with_spin_orbit_per_eV_per_atom": 0.4, "dimensions_of_bonding": 3, "is_polar": false, "nearest_neighbours_Å": {"Au–Ga": 2.57, "Ga–Si": 2.62, "Sr–Ga": 3.36}, "neighbours": {"Sr": "8 Ga (4 at 3.36 and 4 at 3.50 Å), 6 Au (4 at 3.38 and 2 at 3.47 Å) and 2 Si at 3.47 Å", "Au1": "4 Ga at 2.62 Å, 4 Si at 3.12 Å and 4 Sr at 3.47 Å [distorted cuboctahedron]", "Au2": "5 Ga (1 at 2.57 and 4 at 2.62 Å) and 4 Sr at 3.38 Å", "Ga1 and Ga2": "4 Au at 2.62 Å, 4 Ga at 3.12 Å and 4 Sr at 3.50 Å [distorted cuboctahedron]", "Ga3": "3 Au (1 at 2.57 and 2 at 2.62 Å), 2 Si at 2.62 Å and 4 Sr at 3.36 Å", "Si": "4 Ga at 2.62 Å, 4 Au at 3.12 Å and 4 Sr at 3.47 Å [distorted cuboctahedron]"}, "lowest_mixture_of_other_formulas": [{"formula": "SrAu2Ga2", "space_group": "P4/nmm", "share_of_atoms": 0.571, "formation_energy_eV_per_atom": -0.64, "structure_is_from": "the Materials Project"}, {"formula": "SrAuGa3", "space_group": "Cmcm", "share_of_atoms": 0.286, "formation_energy_eV_per_atom": -0.593, "structure_is_by_analogy": true}, {"formula": "Sr2AuSi3", "space_group": "Fmmm", "share_of_atoms": 0.086, "formation_energy_eV_per_atom": -0.692, "structure_is_from": "OQMD"}, {"formula": "Si", "share_of_atoms": 0.057}], "energy_above_that_mixture_meV_per_atom": 38}, "notes_on_the_results": {"notes": ["No lower state came from starting with parallel spins."]}, "run_times": {"relaxation_and_ground_state": ["The learned potential PET-MAD, first guess at the structure, which DFT may not use (10 atoms): 13 s on 4 vCPUs (AMD EPYC).", "Our DFT code, r²SCAN single point, 5 runs (10 atoms): from 11 s (144 k-points, light settings) to 27 s (432 k-points) on 4 vCPUs (AMD EPYC), summing to 92 s.", "Our DFT code, r²SCAN relaxation, 2 runs (10 atoms, 5 steps): 15 s (196 k-points) and 18 s (432 k-points) on 16 vCPUs (AMD EPYC).", "Our DFT code, r²SCAN single point with band energies (10 atoms, 256 k-points, bands at 121 k-points): 13 s on 16 vCPUs (AMD EPYC).", "Our DFT code, r²SCAN single point with density of states (10 atoms, 147 k-points, 1,176-point k-mesh for the density of states): 15 s on 16 vCPUs (AMD EPYC).", "Our DFT code, r²SCAN+SOC single point with density of states (10 atoms, 147 k-points, 1,176-point k-mesh for the density of states): 43 s on 16 vCPUs (AMD EPYC).", "Together these used 35 vCPU-minutes."]}}